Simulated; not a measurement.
{"formula": "NaTiVS4", "space_group": "Cm", "property": "orbital make-up of the electronic states", "method": {"name": "r²SCAN, with Löwdin's projections of the states", "program": "our DFT code", "known_error": "In our tests on 61 crystals, our DFT code and VASP agreed within 0.05 eV on a centre and 1 point on a share nine times in ten, but another choice of orbitals often changes a share by 10 to 60% of itself, and typically moves a centre by 0.1 eV, or by 0.3 for an early metal's d and 0.7 for a metal's p."}, "notes": ["Our DFT code projects the states on free atoms' orbitals, made orthogonal by Löwdin's method, and our own script averages over energy, so counts and shares are approximate.", "A shell's centre is the mean energy of the middle 80% of its filled states, over all its element's atoms, and its marks are the means around their 10% and 90% points. Its count includes its share of the bonds, so a formally empty shell has one too.", "Energies are from the valence-band top, and states are counted down to −17 eV. A shell may have gaps between its marks, so its centre is a mean and needn't be a level. Weight in a distant band can pull a mark far out, and the centre too.", "The shares of the highest filled and the lowest empty state are means over any states that are degenerate with them. Those within 0.3 eV can differ, since a flatter band nearby can outweigh that state.", "The rest of the states lies in shells that aren't named, such as most elements' outer s, or in no orbital, as between the atoms. Most metals' empty p shells aren't projected on, so their neighbours' counts and shares take in part of that weight.", "The remaining notes are on the crystal's structure and ground state.", "r²SCAN can choose the wrong magnetic order, or give one to a crystal that really has none."], "caution": "The crystal's structure or ground state is in some doubt; see the notes after the results.", "values": {"filled_shells": {"Ti 3d": {"electrons_per_atom": 2.6, "centre_eV": null, "lower_mark_eV": null, "upper_mark_eV": -1.2}, "V 3d": {"electrons_per_atom": 3.7, "centre_eV": -2.02, "lower_mark_eV": -5.6, "upper_mark_eV": -0.2}, "S 3p": {"electrons_per_atom": 4.7, "centre_eV": -3.09, "lower_mark_eV": -4.7, "upper_mark_eV": -1.4}}, "shares_within_0.3_eV_of_the_valence_band_top_percent": {"V 3d": 63, "S 3p": 26, "Ti 3d": 8, "the rest": 3}, "shares_within_0.3_eV_of_the_conduction_band_bottom_percent": {"V 3d": 52, "Ti 3d": 23, "S 3p": 20, "the rest": 4}, "shares_of_the_highest_filled_state_percent": {"V 3d": 49, "S 3p": 47, "Ti 3d": 3, "the rest": 1}, "shares_of_the_lowest_empty_state_percent": {"V 3d": 74, "S 3p": 11, "Ti 3d": 10, "the rest": 5}}, "structure": {"cell": {"a": 13.978, "b": 3.451, "c": 5.938, "beta": 97.57}, "sites": [["Na", "2a", 0, 0, 0], ["Ti", "2a", 0.2491, 0, 0.4098], ["V", "2a", 0.7486, 0, 0.8874], ["S", "2a", 0.1455, 0, 0.6972], ["S", "2a", 0.3476, 0, 0.0881], ["S", "2a", 0.6497, 0, 0.1989], ["S", "2a", 0.8522, 0, 0.5882]], "relaxed_in": "r²SCAN", "starting_structure": "a calculated one from the Materials Project"}, "ground_state": {"method": "r²SCAN", "program": "our DFT code", "energy_above_hull_meV_per_atom": 0, "magnetic_order": "antiferromagnetic"}, "notes_on_the_results": {"notes": ["Part of Ti 3d lies far down, among the s bands, which pull its lower mark down to −8.0 eV, and can pull its centre too, which comes out at −3.34 eV, so neither is given as a value.", "The remaining notes are on the crystal's structure and ground state.", "Calculated moments can open a gap as narrow as this crystal's in one that is really a metal, as r²SCAN's do in TaSe₂, though a real gap may also be wider."]}, "run_times": {"this_property": ["Our DFT code, r²SCAN single point with density of states (14 atoms, 243 k-points, 1,445-point k-mesh for the density of states, spin-polarised): 3.1 min on 16 vCPUs (Intel Xeon)."]}}